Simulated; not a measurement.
{"material": "amorphous SiO₂/largely crystalline HfO₂ with an oxide layer of 75% Ag and 25% Be", "family": "dipole layers between amorphous silica and largely crystalline hafnia", "design": {"dopant": "Be", "codopant": "Ag", "share": 75}, "added_cations_1e14_per_cm2": {"Ag": 5.44, "Be": 1.81}, "method": "Learned potentials made this structure. NEP89 quenched the two films, and PET-MAD relaxed them, and then, with every mass set to 25 u, melted the middle of the stack at 5000 K, held it at 3200 K for 4.5 ps, cooled it to 1400 K in 9 ps and then to 100 K, and relaxed it. r²SCAN at 500 eV (PAW, Γ point, dipole correction) then relaxed it for up to 12 steps, towards 0.12 eV/Å. Atoms tagged 0 stayed where the potentials put them, and those tagged 2 moved as one body. The undoped stacks' and crystalline oxides' values were calculated beforehand in the DFT code, with the same PAW files. A threshold shift is the vacuum step of a blank, which is the same stack with a layer of HfO₂, less this stack's.", "check_against_measurements": "This method missed its check: for six elements, differences between mean shifts were 0.32 V off, where 0.25 was allowed and predicting no change gives 0.44. That supports a large change's direction, and not its size. The other quantities are unchecked. No measured shift was compared for Ag. No measured shift was compared for Be.", "limits": "There is no silicon channel, gate metal or fixed charge, and the layer was put at the interface by hand. The potentials have no explicit long-range electrostatics. PET-MAD's energies favour large dipoles more than r²SCAN's do, so it probably exaggerates differences between layers. The slab's free faces can set its gap. The melt's height is fixed by an assumed volume for each oxide, which the added thickness mostly repeats.", "note": "This is one small glass. Its step scatters from glass to glass by 0.6 to 1.2 V, depending on the layer, so only the mean of many is a prediction. A state's shares are as the DFT code divides it among the atoms, and another division would give other shares.", "zero_of_the_shifts": "The blank only adds HfO₂ to HfO₂, which should shift nothing, yet its vacuum step lies 0.26 ± 0.05 V from that of the stack with no layer, for an unknown cause. So the zero of these shifts is unsure by about that much, and those from the blank were mostly more negative than the measured ones.", "threshold_shift_of_all_cells_V": {"mean": -0.872, "standard_error": 0.078, "cells": 122, "mean_from_the_stack_with_no_layer": -0.612}, "r2SCAN": {"vacuum_step_hafnia_less_silica_eV": -1.449, "slab_gap_eV": 2.565, "highest_filled_state_shares": {"Si": 0.01, "O": 0.38, "Hf": 0.03, "Ag": 0.59, "Be": 0.0}, "lowest_empty_state_shares": {"Si": 0.05, "O": 0.45, "Hf": 0.02, "Ag": 0.47, "Be": 0.02}, "threshold_shift_V": -0.244, "largest_force_left_eV_per_angstrom": 0.104, "dopants": {"Ag": {"effective_coordination_number": 2.69, "oxygen_bond_angstrom": 2.259, "share_of_its_oxygens_on_Si": 0.67, "share_of_its_oxygens_on_Hf": 0.4}, "Be": {"effective_coordination_number": 2.93, "oxygen_bond_angstrom": 1.556, "share_of_its_oxygens_on_Si": 0.6, "share_of_its_oxygens_on_Hf": 0.2}}, "Si_O_Si_bridges": 45, "oxygens_on_one_Si": 7, "O_O_bonds": 0}, "structure_from_the_learned_potentials": {"cell_angstrom": [10.5, 10.5, 28.0], "elements": "Si O O O O O Si O O O O O Si Si O Si O O O Si O O O Si O Si Si Si O O Si Si O Si Si Si O O O Si Si O Si O O Si O O O O O Si O Si O O O O Si O Si O Si O O O O O O O O O O O O O O O Hf Hf O O O O O Hf Hf Hf Hf O O O O O O O Hf O Hf Hf O Hf O Hf Hf O O O O O Hf O O O O O O Hf O O O Hf O O Hf Hf O Hf O O Hf O Hf Hf O Hf O O O O O O Hf Hf Ag Ag O Ag Ag Ag Ag O O O Be O Be", "tags": "1101111100111111100001001000011101100010000010000010101010100010111001111112221212212121112122112122222122211121121221121211111222122122111222111111111111111", "positions_angstrom": [[9.651, 1.52, 11.54], [8.81, 2.91, 11.45], [5.498, 1.942, 7.678], [4.368, 7.39, 13.621], [8.689, 0.264, 11.727], [3.894, 7.577, 9.869], [2.582, 6.767, 9.344], [9.464, 3.911, 13.684], [8.62, 5.064, 6.578], [3.021, 6.167, 7.884], [2.788, 1.301, 12.252], [6.298, 4.47, 10.9], [5.297, 8.113, 10.487], [5.73, 3.941, 12.327], [2.274, 6.002, 12.867], [8.069, 3.983, 14.544], [6.354, 7.006, 11.044], [2.45, 4.68, 5.675], [6.457, 4.384, 7.907], [3.416, 8.642, 6.139], [3.221, 0.674, 7.318], [8.026, 5.84, 9.231], [1.993, 8.897, 6.935], [6.089, 3.212, 6.856], [0.343, 4.54, 11.468], [8.752, 9.887, 7.2], [2.376, 6.126, 6.37], [6.188, 8.374, 7.69], [5.011, 3.895, 5.852], [3.857, 1.456, 9.789], [1.947, 4.684, 11.739], [3.656, 2.228, 11.226], [9.232, 0.253, 5.901], [7.299, 5.734, 10.688], [9.418, 4.283, 12.11], [0.744, 7.982, 7.462], [3.233, 3.182, 7.671], [9.786, 8.64, 7.373], [1.24, 7.715, 9.012], [7.53, 5.58, 7.694], [8.826, 3.444, 6.479], [0.48, 1.343, 7.518], [0.002, 1.269, 5.959], [3.533, 9.895, 5.109], [2.132, 5.785, 10.467], [3.462, 3.5, 6.071], [7.404, 2.807, 6.008], [4.726, 8.61, 7.072], [8.807, 0.345, 8.52], [3.287, 2.171, 5.165], [8.23, 5.533, 15.088], [3.953, 1.818, 8.22], [0.289, 1.485, 12.737], [2.821, 0.724, 5.712], [2.944, 3.613, 10.9], [9.991, 2.781, 5.552], [5.117, 2.453, 11.946], [9.069, 2.975, 8.021], [3.673, 5.922, 13.786], [6.768, 6.92, 7.272], [9.789, 1.638, 8.578], [0.836, 6.633, 6.531], [1.73, 2.068, 13.315], [7.237, 9.408, 7.026], [4.908, 9.133, 11.673], [10.444, 1.543, 10.073], [8.478, 5.568, 11.78], [3.229, 7.18, 5.458], [1.272, 0.677, 5.198], [4.56, 4.869, 12.915], [6.855, 3.888, 13.447], [6.124, 8.768, 9.252], [0.858, 5.644, 18.523], [5.834, 5.403, 18.505], [3.668, 3.552, 17.029], [9.992, 5.446, 22.842], [1.935, 5.452, 22.881], [7.503, 3.704, 21.073], [2.425, 1.916, 16.823], [0.787, 0.196, 22.462], [0.898, 8.526, 16.031], [10.029, 3.696, 20.885], [1.936, 8.945, 22.881], [9.086, 7.346, 17.183], [4.737, 5.458, 22.823], [10.125, 0.057, 18.774], [3.367, 8.95, 21.347], [10.121, 3.916, 18.74], [2.265, 5.259, 16.953], [3.799, 9.063, 19.149], [4.738, 1.957, 22.825], [0.068, 7.484, 13.458], [10.029, 7.198, 20.885], [4.778, 7.202, 20.864], [1.158, 3.326, 17.488], [7.743, 2.676, 15.453], [8.62, 5.454, 21.369], [3.093, 7.2, 17.392], [8.62, 1.954, 21.369], [0.787, 7.198, 22.464], [7.505, 7.206, 21.074], [6.028, 0.206, 22.457], [4.737, 8.955, 22.821], [2.21, 9.075, 17.399], [0.789, 3.697, 22.464], [2.249, 0.198, 21.063], [4.777, 3.701, 20.868], [8.999, 0.219, 17.113], [8.926, 5.514, 19.35], [3.445, 5.348, 19.226], [6.03, 3.705, 22.456], [3.634, 0.163, 17.011], [6.116, 8.012, 17.776], [7.177, 5.455, 22.886], [3.605, 1.895, 19.157], [2.252, 3.701, 21.066], [9.992, 8.954, 22.841], [7.736, 8.971, 17.17], [0.877, 8.784, 18.876], [1.939, 1.947, 22.881], [2.32, 8.639, 12.499], [6.03, 7.205, 22.453], [8.132, 8.537, 15.212], [0.71, 5.68, 15.836], [4.658, 7.069, 18.714], [9.954, 7.035, 15.27], [9.173, 1.883, 19.173], [3.368, 1.95, 21.349], [7.18, 1.957, 22.891], [7.501, 0.207, 21.075], [4.762, 3.747, 18.735], [7.177, 8.957, 22.887], [3.368, 5.453, 21.349], [4.867, 0.343, 18.623], [2.249, 7.201, 21.062], [8.619, 8.956, 21.368], [8.754, 8.995, 19.174], [8.714, 3.719, 17.478], [6.501, 0.115, 17.454], [4.776, 0.204, 20.868], [9.997, 1.947, 22.838], [10.028, 0.194, 20.882], [10.109, 7.129, 18.843], [7.811, 1.936, 17.327], [6.434, 7.358, 14.397], [6.456, 0.346, 11.72], [3.416, 5.507, 15.283], [7.201, 5.568, 16.955], [1.678, 9.884, 10.769], [8.448, 9.67, 13.495], [0.76, 9.817, 14.123], [1.245, 0.535, 17.726], [1.951, 1.63, 14.866], [1.944, 3.63, 13.135], [1.452, 7.417, 12.851], [6.154, 2.308, 18.477], [3.834, 8.504, 12.663]]}, "structure_after_r2SCAN": {"cell_angstrom": [10.5, 10.5, 28.0], "elements": "Si O O O O O Si O O O O O Si Si O Si O O O Si O O O Si O Si Si Si O O Si Si O Si Si Si O O O Si Si O Si O O Si O O O O O Si O Si O O O O Si O Si O Si O O O O O O O O O O O O O O O Hf Hf O O O O O Hf Hf Hf Hf O O O O O O O Hf O Hf Hf O Hf O Hf Hf O O O O O Hf O O O O O O Hf O O O Hf O O Hf Hf O Hf O O Hf O Hf Hf O Hf O O O O O O Hf Hf Ag Ag O Ag Ag Ag Ag O O O Be O Be", "tags": "1101111100111111100001001000011101100010000010000010101010100010111001111112221212212121112122112122222122211121121221121211111222122122111222111111111111111", "positions_angstrom": [[9.587, 1.501, 11.498], [8.705, 2.861, 11.373], [5.498, 1.942, 7.678], [4.135, 7.471, 13.506], [8.647, 0.224, 11.598], [3.887, 7.476, 9.909], [2.554, 6.745, 9.339], [9.346, 3.845, 13.615], [8.62, 5.064, 6.578], [3.021, 6.167, 7.884], [2.722, 1.294, 12.236], [6.21, 4.527, 10.816], [5.26, 8.109, 10.484], [5.61, 4.007, 12.234], [2.108, 6.005, 12.775], [7.938, 3.973, 14.446], [6.357, 7.058, 11.078], [2.45, 4.68, 5.675], [6.457, 4.384, 7.907], [3.416, 8.642, 6.139], [3.221, 0.674, 7.318], [8.007, 5.866, 9.228], [1.993, 8.897, 6.935], [6.089, 3.212, 6.856], [0.248, 4.44, 11.384], [8.752, 9.887, 7.2], [2.376, 6.126, 6.37], [6.188, 8.374, 7.69], [5.011, 3.895, 5.852], [3.847, 1.44, 9.779], [1.842, 4.647, 11.669], [3.579, 2.212, 11.196], [9.232, 0.253, 5.901], [7.255, 5.764, 10.67], [9.326, 4.225, 12.043], [0.744, 7.982, 7.462], [3.233, 3.182, 7.671], [9.786, 8.64, 7.373], [1.236, 7.719, 9.007], [7.53, 5.58, 7.694], [8.826, 3.444, 6.479], [0.48, 1.343, 7.518], [0.002, 1.269, 5.959], [3.533, 9.895, 5.109], [2.027, 5.734, 10.395], [3.462, 3.5, 6.071], [7.404, 2.807, 6.008], [4.726, 8.61, 7.072], [8.807, 0.345, 8.52], [3.287, 2.171, 5.165], [8.133, 5.52, 14.968], [3.953, 1.818, 8.22], [0.204, 1.491, 12.71], [2.821, 0.724, 5.712], [2.83, 3.566, 10.834], [9.991, 2.781, 5.552], [5.03, 2.501, 11.905], [9.069, 2.975, 8.021], [3.518, 5.966, 13.667], [6.768, 6.92, 7.272], [9.789, 1.638, 8.578], [0.836, 6.633, 6.531], [1.658, 2.07, 13.275], [7.237, 9.408, 7.026], [4.802, 9.172, 11.609], [10.449, 1.53, 10.07], [8.423, 5.538, 11.753], [3.229, 7.18, 5.458], [1.272, 0.677, 5.198], [4.432, 4.96, 12.769], [6.728, 3.959, 13.352], [6.088, 8.76, 9.249], [0.675, 5.695, 18.325], [5.676, 5.455, 18.325], [3.548, 3.593, 16.866], [9.811, 5.473, 22.658], [1.754, 5.478, 22.697], [7.322, 3.73, 20.889], [2.32, 1.943, 16.771], [0.606, 0.223, 22.278], [0.761, 8.538, 15.848], [9.848, 3.722, 20.701], [1.755, 8.972, 22.697], [8.941, 7.4, 16.986], [4.556, 5.484, 22.639], [9.962, 0.072, 18.603], [3.186, 8.977, 21.163], [9.95, 3.954, 18.555], [2.122, 5.278, 16.803], [3.606, 9.089, 18.991], [4.557, 1.984, 22.641], [-0.112, 7.48, 13.299], [9.848, 7.224, 20.701], [4.597, 7.229, 20.681], [1.04, 3.367, 17.375], [7.549, 2.65, 15.307], [8.439, 5.48, 21.185], [2.929, 7.236, 17.223], [8.438, 1.98, 21.185], [0.606, 7.225, 22.28], [7.324, 7.232, 20.89], [5.847, 0.232, 22.273], [4.556, 8.982, 22.637], [2.04, 9.101, 17.224], [0.608, 3.724, 22.28], [2.068, 0.224, 20.879], [4.596, 3.728, 20.684], [8.85, 0.234, 16.942], [8.743, 5.537, 19.162], [3.278, 5.369, 19.04], [5.848, 3.731, 22.272], [3.503, 0.16, 16.847], [5.945, 8.102, 17.677], [6.996, 5.482, 22.702], [3.429, 1.914, 18.937], [2.07, 3.728, 20.882], [9.811, 8.981, 22.657], [7.577, 9.006, 17.004], [0.69, 8.798, 18.683], [1.758, 1.974, 22.697], [2.124, 8.634, 12.288], [5.848, 7.232, 22.27], [7.934, 8.541, 15.044], [0.592, 5.672, 15.642], [4.479, 7.117, 18.541], [9.792, 6.981, 15.102], [8.982, 1.907, 18.997], [3.188, 1.977, 21.165], [6.999, 1.984, 22.707], [7.32, 0.234, 20.891], [4.632, 3.787, 18.556], [6.996, 8.983, 22.703], [3.186, 5.479, 21.165], [4.719, 0.346, 18.44], [2.068, 7.227, 20.878], [8.438, 8.983, 21.184], [8.57, 9.019, 18.998], [8.607, 3.726, 17.253], [6.349, 0.161, 17.257], [4.595, 0.23, 20.684], [9.816, 1.974, 22.654], [9.846, 0.221, 20.698], [9.921, 7.152, 18.662], [7.656, 1.946, 17.183], [6.11, 7.702, 14.306], [6.378, 0.365, 11.693], [3.32, 5.543, 15.166], [6.9, 5.613, 16.669], [1.295, 9.955, 10.726], [8.324, 9.632, 13.331], [0.608, 9.833, 13.993], [1.098, 0.56, 17.61], [1.861, 1.633, 14.816], [1.869, 3.631, 13.085], [1.274, 7.409, 12.69], [5.997, 2.32, 18.344], [3.632, 8.555, 12.495]]}, "run_times": ["melt and quench of 2 cells with the learned potential PET-MAD, 64 runs (157 atoms): 2,013 to 5,368 s each on 4 vCPUs (AMD EPYC, Intel Xeon).", "r²SCAN relaxation, 124 runs (157 atoms): 107 to 749 s each on 16 vCPUs (AMD EPYC, Intel Xeon).", "HSE06 single point, 4 runs (157 atoms): 592 to 692 s each on 16 vCPUs (AMD EPYC)."]}